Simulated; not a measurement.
{"fragment": "SiI3OCH(CH2N(CH3)2)(CH3)", "formula": "SiC5H12NOI3", "face": "NiSi(111)", "about": "Part of a network of reactions for the thermal atomic layer deposition of NiSi on itself. The slab was cut from the crystal at rev-vdW-DF2's lattice (a = 5.156, b = 3.364, c = 5.600 Å), and is 8.2 Å thick, with its lowest 57% of atoms held and Ni and Si outermost. In rev-vdW-DF2 it had the lowest surface energy, by only 1 to 3%, of 39 endings of 9 low-index faces that aren't polar, each in its smallest cell, at chemical potentials midway between those of the film's equilibria with its two neighbouring solids. In rev-vdW-DF2's tests of this slab with Cl, CO and an adatom, a finer k-mesh than the energies' moved an energy of adsorption by up to 0.01 eV (0.8%), a wider cell (where the site was the same) by 0.009 eV (0.7%), and more held layers by 0.03 eV (2.3%), where the percentages are of those energies' mean size.", "method": "Plane-wave PAW DFT. rev-vdW-DF2 made the structures and vibrations, from starts that learned potentials proposed, and r²SCAN+rVV10, optB88-vdW and RPBE are single points on those structures. optB88-vdW is close kin to rev-vdW-DF2, so their agreement shows little, and RPBE has no dispersion, so it binds large fragments too weakly. A star marks what is adsorbed. Each fragment is alone in its cell on a clean face, where a film that grows is crowded and rough. Energies are electronic, with no zero-point energy unless they say so. The slab is Ni56Si64, with its lowest 68 atoms held, in a cell of 1.54 nm² by 27.5 Å, with a dipole correction. Its k-mesh is 2×2 shifted for structures and 3×3 shifted for energies, which are extrapolated from a Gaussian smearing of 0.2 eV. Each energy had a search for lower electronic states. rev-vdW-DF2's also tested for a magnet, and the other methods have spin only where it found one. Free molecules and solids were relaxed in rev-vdW-DF2 too, in cells and meshes of their own, and each method has one cutoff for them and the slab. Atoms count as bonded within 1.22 times the sum of their covalent radii plus 0.1 Å, and hollows of different stacking aren't told apart. Wavenumbers are with the slab held still, so by the reduced mass the stretch of a bond to one of its atoms is too low, by up to about half where that atom is much the lighter.", "search": "The learned potential PET-MAD relaxed 112 starts, which were made by bringing the free molecule down onto the face, so a form that lies behind a barrier isn't among them. It then tried 96 changes to the lowest. Another learned potential relaxed 144 more starts. DFT relaxed 4 of the proposed structures.", "known_errors": ["Against 9 binding energies of H, O and small molecules on Ru, Rh and Ir, derived from measurements, the mean absolute error was 0.33 eV (29% of the mean size) in rev-vdW-DF2, 0.49 (43%) in r²SCAN+rVV10, 0.33 (29%) in optB88-vdW and 0.29 (25%) in RPBE. In rev-vdW-DF2, all of them were too strong. RPBE's error is mostly that of NH₃ and two alkanes, which it binds too weakly or not at all. In rev-vdW-DF2, 7 differences between them of over 0.2 eV (0.61 on average) were 25% off, and 100% had the right sign. So rev-vdW-DF2 missed our pass mark (0.2 eV and 25%, with differences under 50% off and 85% right in sign). Trends between faces are barely tested. No measured case had a halogen, a precursor or a large ligand, or was on Mo or a compound.", "A random 75 early fragments were searched again, about three times as hard and from another seed. In rev-vdW-DF2 that found a state over 0.1 eV lower (3% of a mean formation energy) in 6 of them, by at most 0.8 eV. The larger ones among them had had about 50 to 65 starts on PET-MAD, where later ones have 112."], "first_starts_that_became_something_else_on_PET-MAD": {"cyclo[CH(CH3)CH2N(CH3)2SiI2O]* + I*": 9, "cyclo[CH(CH3)CH2N(CH3)2SiI3O]*": 2, "cyclo[CH(CH3)CH2N(CH3)2SiIO]* + 2 I*": 1}, "adsorption_energy_eV": {"reaction": "SiI3OCH(CH2N(CH3)2)(CH3)(g) → SiI3OCH(CH2N(CH3)2)(CH3)*", "rev-vdW-DF2": -1.8, "r²SCAN+rVV10": -1.99, "optB88-vdW": -1.93, "RPBE": 0.08, "range": "2.07 eV, 143% of their mean size (0.19 eV without RPBE)", "signs": "differ, but only by RPBE's"}, "formation_energy_eV": {"reaction": "5 CH4(g) + NH3(g) + H2O(g) + SiH4(g) + 3 HI(g) → SiI3OCH(CH2N(CH3)2)(CH3)* + 10 H2(g)", "rev-vdW-DF2": -0.16, "r²SCAN+rVV10": 0.08, "optB88-vdW": -0.47, "RPBE": 3.51, "range": "3.98 eV, 377% of their mean size (0.55 eV without RPBE)", "signs": "differ"}, "desorption": {"about": "Whole, by detailed balance with an ideal gas, assuming that every collision sticks with no barrier, on 15 sites a nm². It may react sooner. The adsorbate's atoms vibrate harmonically on a rigid slab, with imaginary modes and those under 50 cm⁻¹ raised to that, which understates the entropy of what is loosely bound.", "°C": [200, 300, 400], "rev-vdW-DF2_zero_point_change_on_adsorbing_eV": 0.05, "free_energy_of_adsorption_at_10_Pa_eV": {"rev-vdW-DF2": [-0.16, 0.16, 0.48], "r²SCAN+rVV10": [-0.35, -0.03, 0.29], "optB88-vdW": [-0.29, 0.03, 0.35]}, "log10_rate_constant_per_s": {"rev-vdW-DF2": [1.8, 4.9, 7.1], "r²SCAN+rVV10": [-0.2, 3.3, 5.7], "optB88-vdW": [0.5, 3.8, 6.1], "range": [2.0, 1.6, 1.4]}, "unbound_at_this_structure_or_too_weakly_bound_for_a_rate_in": ["RPBE"]}, "in_rev-vdW-DF2": {"bonded": "N to 1 Si; I to 1 Si", "bonds_to_the_slab_Å": {"N10–Si(s)": [2.08], "I21–Si(s)": [3.01]}, "own_bonds_Å": {"C1–C5": 1.52, "C5–C7": 1.52, "C7–N10": 1.51, "N10–C11": 1.49, "N10–C15": 1.49, "C5–O19": 1.45, "O19–Si20": 1.64, "Si20–I21": 2.54, "Si20–I22": 2.47, "Si20–I23": 2.48}, "bader_charge_e": -0.14, "bader_charges_e": {"C1": 0.02, "C5": 0.47, "C7": 0.26, "N10": -1.11, "C11": 0.26, "C15": 0.27, "O19": -1.36, "Si20": 1.9, "I21": -0.32, "I22": -0.44, "I23": -0.43}, "work_function_eV": {"clean": 4.92, "with_it": 4.33}, "largest_move_of_a_slab_atom_Å": 0.1, "wavenumbers_cm-1": "9 19 23 30 39 44 64 72 91 94 98 112 152 173 195 213 228 245 262 298 310 335 344 374 401 420 461 505 524 692 798 875 905 940 973 995 1036 1077 1083 1107 1139 1170 1205 1271 1285 1331 1356 1371 1387 1394 1413 1422 1424 1433 1440 1441 1446 2891 2920 2926 2942 2946 2975 3008 3011 3021 3030 3032 3055", "poses_and_their_eV_above_it_on_the_structures_mesh": [["N to 1 Si; I to 1 Si", 0.0], ["N to 1 Si", 0.07]], "structure_Å": "C1 0.00 0.00 3.42; H2 0.02 -1.08 3.59; H3 0.28 0.51 4.35; H4 0.74 0.23 2.64; C5 -1.39 0.44 2.97; H6 -1.66 -0.06 2.02; C7 -1.39 1.95 2.81; H8 -1.35 2.40 3.82; H9 -0.48 2.25 2.26; N10 -2.54 2.61 2.09; C11 -2.41 4.07 2.33; H12 -3.21 4.61 1.80; H13 -2.50 4.26 3.42; H14 -1.43 4.42 1.98; C15 -3.85 2.18 2.65; H16 -3.83 2.28 3.75; H17 -4.06 1.14 2.39; H18 -4.64 2.81 2.23; O19 -2.37 0.08 3.97; Si20 -3.11 -1.35 4.27; I21 -2.21 -3.16 2.73; I22 -2.74 -1.85 6.66; I23 -5.53 -1.15 3.80; Si(s) -2.44 2.21 0.05; Si(s) -1.27 -3.85 -0.04"}, "run_times": ["a search for a fragment's poses with the learned potential PET-MAD (143 atoms): 1,687 s on 16 vCPUs (Intel Xeon).", "relaxations with a learned potential, and not DFT (143 atoms): 40 s on one shared H100.", "rev-vdW-DF2 relaxation of a slab, 5 runs (120 to 143 atoms): 55 to 842 s each on 16 vCPUs (AMD EPYC, Intel Xeon).", "rev-vdW-DF2 single point on a slab, with a search for lower electronic states, 4 runs (120 to 143 atoms): 36 to 1,357 s each on 16 vCPUs (AMD EPYC, Intel Xeon).", "r²SCAN+rVV10 single point on a slab, with a search for lower electronic states, 2 runs (120 to 143 atoms): 214 to 1,063 s each on 16 vCPUs (AMD EPYC, Intel Xeon).", "optB88-vdW single point on a slab, with a search for lower electronic states, 2 runs (120 to 143 atoms): 69 to 178 s each on 16 vCPUs (AMD EPYC, Intel Xeon).", "RPBE single point on a slab, with a search for lower electronic states, 2 runs (120 to 143 atoms): 54 to 126 s each on 16 vCPUs (AMD EPYC, Intel Xeon).", "rev-vdW-DF2 force constants of an adsorbate by finite differences in the DFT code, 4 runs (143 atoms): 877 to 4,998 s each on 16 vCPUs (AMD EPYC, Intel Xeon)."]}